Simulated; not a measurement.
{"formula": "ZrW2O8", "space_group": "P2_13", "property": "relaxed structure and ground state", "method": {"name": "HSEsol", "program": "dft", "in_general": "The crystal is relaxed with density functional theory in a plane-wave PAW code, using HSEsol, a hybrid of PBEsol with a quarter of exact exchange at short range, with spin. DFT starts from a learned potential's guess (PET-MAD or PET-OMat) where that lies near the starting structure, and from the starting structure too where the guess goes far. A few collinear magnetic orders are tried wherever a moment survives, and the relaxation keeps the starting symmetry unless such an order lowers it. All this is at 0 K, for perfectly ordered crystals, without zero-point energy, spin–orbit coupling, a Hubbard U or long-range dispersion forces. Here r²SCAN relaxes each crystal first and searches its magnetic orders. HSEsol then relaxes it again on a coarser k-mesh, and its energy is corrected to the usual mesh by the change that r²SCAN shows between the two. In HSE06, where we tested it, that leaves an error of about 2 meV per atom in an insulator, and up to 20 in a metal. Where both functionals give a crystal no moments and a gap of over 0.15 eV, and r²SCAN shows that the coarser mesh displaces its structure, that is corrected in the same way.", "caveats": ["HSEsol keeps HSE06's screening length, which HSE06's authors chose partly by its agreement with 13 solids' measured band gaps, and this crystal may have been among them."]}, "values": {"volume_Å3_per_atom": 17.37, "density_g_per_cm3": 5.1, "formation_energy_eV_per_atom": -2.527, "band_gap_eV": 5.23, "least_direct_gap_eV": 5.31, "magnetic_order": "none"}, "structure": {"cell": {"a": 9.143}, "sites": [["Zr", "4a", 0.2517, 0.2517, 0.2517], ["W", "4a", 0.5928, 0.5928, 0.5928], ["W", "4a", 0.8488, 0.8488, 0.8488], ["O", "4a", 0.4855, 0.4855, 0.4855], ["O", "4a", 0.7399, 0.7399, 0.7399], ["O", "12b", 0.035, 0.8053, 0.8161], ["O", "12b", 0.0442, 0.3039, 0.1897]], "relaxed_in": "HSEsol", "starting_structure": "a measured one from the Crystallography Open Database", "before_relaxation": {"space_group": "P2_13", "cell": {"a": 9.155}, "sites": [["Zr", "4a", 0.2515, 0.2515, 0.2515], ["W", "4a", 0.5913, 0.5913, 0.5913], ["W", "4a", 0.8509, 0.8509, 0.8509], ["O", "4a", 0.4833, 0.4833, 0.4833], ["O", "4a", 0.7414, 0.7414, 0.7414], ["O", "12b", 0.0381, 0.8058, 0.82], ["O", "12b", 0.0427, 0.3026, 0.1883]]}}, "measured": ["Measured at an unlisted temperature: a = 9.155 Å (Acta Crystallographica C 51, 2210, 1995; COD 1000396). The relaxed volume is 0.4% smaller. In the measured cell, the relaxed fractional coordinates put every atom within 0.05 Å of its measured place."], "notes_on_the_results": {"notes": ["Relaxed ZrW₂O₈: space group P2_13, 44 atoms in the primitive cell, 17.37 Å³ per atom, 5.10 g/cm³", "Neighbours: Zr has 6 O (3 at 2.04 and 3 at 2.10 Å) [ZrO₆ octahedron]. W1 has 5 O (1 at 1.70, 3 at 1.80 and 1 at 2.33 Å). W2 has 4 O (1 at 1.72 and 3 at 1.77 Å) [WO₄ tetrahedron]. O1 has 1 W at 1.70 Å. O2 has 2 W at 1.72 and 2.33 Å (180° apart). O3 and O4 have 1 W at 1.77 to 1.80 Å and 1 Zr at 2.04 to 2.10 Å (W–O–Zr 155 to 173°). The shortest Zr–W distance is 3.75 Å.", "Formation energy: −2.527 eV per atom, from ω-Zr (space group P6/mmm; HSEsol puts this form 12 meV per atom lower than hcp Zr), bcc W (space group Im-3m) and O₂ molecules.", "Magnetism: no moments.", "r²SCAN had relaxed the crystal to 17.75 Å³ per atom.", "Band gap (HSEsol): 5.23 eV, indirect, from R to a point near k = (0.43, 0, 0). The least direct gap is 5.31 eV, at a point near k = (0.43, 0, 0). On this structure r²SCAN's gap is 4.26 eV, and its least direct gap is 4.33 eV. Here k is in the reciprocal axes of the conventional cell."]}, "run_times": {"this_calculation": ["The learned potential PET-MAD, first guess at the structure, which DFT may not use (44 atoms): 13 s on 4 vCPUs (Intel Xeon).", "r²SCAN single point, 3 runs (44 atoms): from 8 s (4 k-points) to 2.1 min (3×3×3 k-mesh, spin-polarised) on 4 vCPUs, summing to 3.2 min.", "r²SCAN single point (44 atoms, 54 k-points): 36 s on 16 vCPUs (Intel Xeon).", "r²SCAN relaxation (44 atoms, 3×3×3 k-mesh, 6 steps): 35 s on 4 vCPUs (AMD EPYC 9R45).", "HSEsol relaxation (44 atoms, 4 k-points, 6 steps): 4.0 min on 16 vCPUs (AMD EPYC).", "r²SCAN single point with band energies, 3 runs (44 atoms, 3×3×3 k-mesh): from 24 s (bands at 23 k-points) to 28 s (bands at 32 k-points) on 16 vCPUs (AMD EPYC), summing to 78 s.", "HSEsol single point with band energies (44 atoms, 2×2×2 k-mesh, bands at 1 k-point): 4.0 min on 16 vCPUs (Intel Xeon).", "Together these used 2.9 vCPU-hours."]}}